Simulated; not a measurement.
{"film": "amorphous In–Ga–Zn oxide (In:Ga:Zn = 3:1:2)", "defect": "an oxygen vacancy", "method": "Plane-wave PAW DFT in VASP 6.6.1, with the potentials In_d, Ga_d_GW, Zn, O and H, at 450 eV, in a periodic amorphous cell of about 72 metal atoms, made self-consistent at the one k-point (¼, ¼, ¼). Each run begins with a rough one in PBEsol, which in a charged cell gives a BRMIX warning, as it starts from neutral atoms. Every run is a single point at a structure that r²SCAN relaxed in our DFT code, in a cell that a learned potential had quenched. A defect's structure is a minimum from a search about one site. It needn't be the lowest there, nor its charge the stable one. The cell has one defect for about 100 O, and a uniform background cancels any charge. Its O are matched to the perfect film's by the least movement, which also names any vacant site, and a distance from the defect is from the nearest of that site and its H. The O K edge is the absorption of X-rays by one O's 1s electron, in the dipole approximation, as the mean of three polarisations. The cell is made self-consistent, without spin, with a whole 1s electron or half of one taken from that O and from the cell, in the meta-GGA r²SCAN or LAK. With that density held, the empty levels are found at four special k-points. A line's energy is its level, plus the cost in total energy of the whole hole in the same functional, plus one constant for each method, which puts crystalline ZnO's highest peak at 537.6 eV, the median of seven published spectra, which span 1.1 eV. Lines are Gaussians, 1 eV wide at half height, and there are no vibrations or excitations of a second electron. Everything is for 528 to 548 eV. The edge is where the cross-section first reaches 0.25 Mb, the mean energy is weighted by it, and a peak is a maximum that stands out by 3% of the highest. An initial-state shift is the depth of r²SCAN's 1s level with no hole, less the mean in the perfect cell. For that, the levels of the half of the atoms that lie furthest from the defect are aligned with the perfect cell's. The O is the hydroxyl's, or at a vacancy the one within 4 Å whose level the vacancy changes most, up or down. It's compared with the O at the same site of the perfect film. A film's spectrum would be the mean over all its O. In, Ga and Zn count as bonded to O within 2.65, 2.35 and 2.5 Å, and to H within 2.45, 2.2 and 2.25, and H to O within 1.3.", "film's_making": "The film is modelled by 7 cubic, periodic and stoichiometric cells of 168 atoms, with no surface and no hydrogen of their own. A learned potential cooled each from a melt, at 10 K/ps from 1,900 to 700 K, at no pressure. 1 more of this film's cells was dropped for beginning to crystallise. r²SCAN relaxed the cells to zero pressure, though a cube keeps a shear stress of about 1 GPa, and aged them: it put a vacancy (neutral, and +2) or a proton at each O, or a hydride beside each metal atom, relaxed, undid that and relaxed again, and kept any form that was over 0.04 eV lower with no O–O or metal–metal bond. A wider search can still find lower ones. A sputtered or ALD film isn't made so, and its structure may differ.", "known_errors": "At three sites in r²SCAN with a whole hole, a 3×3×3 mesh in place of the four k-points changed the cross-section by 1% on average, and moved the edge and peaks by at most 0.1 eV, though a faint peak can come or go. No larger cell was tried, and no second code has repeated a spectrum.", "lab_check": "Six measured peaks of crystalline β-Ga₂O₃, In₂O₃ and Mg(OH)₂ were compared with our nearest ones. On the scale that we had fixed beforehand, from the highest peaks of ZnO and MgO, r²SCAN's with a whole hole were 1.0 eV off on average, or 30% of the peaks' spacing, which misses our bar of 15%. That matched different peaks of MgO, so after seeing the spectra we set the scale here on ZnO alone. On it the miss is 0.5 eV (15%) with a whole hole in either functional, which is no fresh test. Half a hole does as well on the oxides, but gives no separate first peak in the hydroxide. The heights weren't checked, and we found no measured spectrum of a film like these or of a defect.", "series": "O K edges: oxygen vacancies in amorphous In–Ga–Zn oxide (In:Ga:Zn = 3:1:2)", "cell": {"name": "cell 1, site 154", "atoms_with_no_defect": "In36 Ga12 Zn24 O96", "side_Å": 12.97, "film's_density_g/cm³": 6.19}, "charge": "0", "metals_about_the_vacant_site_in_the_perfect_film": "InGaZn2", "atoms_within_4_Å_of_the_defect_or_described_below,_by_their_numbers_in_this_cell,_xyz_in_Å": "the vacant site: 0.00 0.00 0.00; Ga 41: 0.66 0.86 1.33; Zn 52: -1.35 -0.92 0.83; Zn 68: -1.30 1.34 -0.49; In 17: 1.31 -0.79 -2.13; O 161: 1.92 2.08 0.58; O 89: 1.35 1.39 -2.16; O 96: 2.86 -0.36 -0.68; O 76: -0.66 -2.71 1.01; O 83: -2.53 -1.49 -0.84; O 144: 1.86 -0.10 2.42; O 74: -0.27 1.85 2.57; O 110: 1.05 -2.74 -1.27; O 105: -1.83 1.30 -2.31; Ga 47: 2.74 1.48 -0.93; O 128: -0.79 3.28 -0.18; O 112: -0.58 -1.44 -3.02; O 160: -2.61 -0.20 2.25; In 10: -1.13 -2.99 -1.47; Zn 54: 1.17 -3.35 0.58; In 5: 3.34 -1.16 1.33; O 109: -3.31 1.89 -0.06; In 4: -2.49 -0.48 -3.07", "about_this_form": ["The perfect film here is a lower form of the cell, to which the search for this defect led."], "O": "atom 96", "is": "the most changed O within 4 Å", "neighbours_(and_how_many_O_each_metal_has)": "Ga at 1.87 Å (4 O), In at 2.17 Å (5 O), In at 2.21 Å (6 O)", "from_the_defect_Å": 2.96, "in_the_perfect_film": "Ga at 1.84 Å (4 O), Zn at 1.96 Å (4 O), In at 2.16 Å (6 O)", "moved_from_there_Å": 0.46, "initial-state_shift_in_r²SCAN_eV": 0.25, "of_which_the_change_from_the_perfect_film_eV": 0.4, "absorption_in_the_perfect_film": {"cross-section_in_Mb_at_every_0.5_eV_from_528_eV": {"r²SCAN, whole hole": "0.00 0.00 0.00 0.00 0.00 0.01 0.05 0.14 0.36 0.62 0.74 0.73 0.72 0.68 0.61 0.67 0.80 0.90 0.99 1.03 0.96 0.87 0.78 0.65 0.56 0.48 0.42 0.38 0.38 0.37 0.33 0.29 0.29 0.29 0.31 0.35 0.38 0.38 0.37 0.37 0.35", "r²SCAN, half a hole": "0.00 0.00 0.00 0.00 0.02 0.04 0.10 0.22 0.40 0.57 0.66 0.67 0.68 0.65 0.65 0.72 0.80 0.88 1.02 1.11 1.17 1.18 1.07 0.91 0.79 0.69 0.60 0.56 0.54 0.47 0.39 0.35 0.34 0.35 0.38 0.42 0.44 0.44 0.44 0.41 0.40", "LAK, whole hole": "0.00 0.00 0.00 0.00 0.00 0.02 0.05 0.15 0.38 0.63 0.73 0.72 0.70 0.66 0.61 0.67 0.79 0.87 0.96 1.01 0.93 0.83 0.73 0.61 0.53 0.46 0.40 0.37 0.37 0.36 0.33 0.29 0.29 0.29 0.30 0.34 0.37 0.38 0.37 0.37 0.34"}, "peaks_in_eV_(and_Mb)": {"r²SCAN, whole hole": "533.1 (0.74), 537.4 (1.04), 546.2 (0.39)", "r²SCAN, half a hole": "533.8 (0.68), 538.3 (1.19), 546.8 (0.44)", "LAK, whole hole": "533.1 (0.74), 537.4 (1.01), 546.3 (0.38)"}, "edge_eV": {"r²SCAN, whole hole": 531.78, "r²SCAN, half a hole": 531.59, "LAK, whole hole": 531.74}, "mean_energy_eV": {"r²SCAN, whole hole": 538.53, "r²SCAN, half a hole": 538.84, "LAK, whole hole": 538.51}}, "absorption_with_the_defect": {"cross-section_in_Mb_at_every_0.5_eV_from_528_eV": {"r²SCAN, whole hole": "0.00 0.00 0.00 0.00 0.00 0.01 0.06 0.23 0.52 0.76 0.86 0.87 0.90 0.89 0.76 0.63 0.55 0.59 0.77 0.91 0.84 0.75 0.66 0.55 0.50 0.47 0.44 0.42 0.39 0.35 0.31 0.26 0.27 0.29 0.31 0.34 0.37 0.38 0.38 0.38 0.38", "r²SCAN, half a hole": "0.00 0.00 0.00 0.00 0.01 0.04 0.14 0.34 0.57 0.72 0.78 0.84 0.91 0.95 0.87 0.74 0.66 0.72 0.92 1.03 1.04 1.00 0.86 0.74 0.66 0.61 0.59 0.55 0.50 0.43 0.35 0.33 0.34 0.35 0.37 0.41 0.43 0.42 0.43 0.42 0.39", "LAK, whole hole": "0.00 0.00 0.00 0.00 0.00 0.01 0.07 0.24 0.53 0.78 0.87 0.86 0.88 0.86 0.74 0.63 0.55 0.57 0.73 0.87 0.81 0.71 0.63 0.54 0.48 0.46 0.44 0.42 0.39 0.35 0.31 0.27 0.27 0.30 0.31 0.33 0.37 0.38 0.38 0.38 0.37"}, "peaks_in_eV_(and_Mb)": {"r²SCAN, whole hole": "534.2 (0.91), 537.5 (0.91)", "r²SCAN, half a hole": "534.4 (0.95), 537.8 (1.04), 547.1 (0.43)", "LAK, whole hole": "534.2 (0.88), 537.6 (0.87)"}, "edge_eV": {"r²SCAN, whole hole": 531.53, "r²SCAN, half a hole": 531.31, "LAK, whole hole": 531.52}, "mean_energy_eV": {"r²SCAN, whole hole": 538.28, "r²SCAN, half a hole": 538.45, "LAK, whole hole": 538.29}}, "change_from_the_perfect_film_eV": {"edge": {"r²SCAN, whole hole": -0.24, "r²SCAN, half a hole": -0.28, "LAK, whole hole": -0.22}, "mean energy": {"r²SCAN, whole hole": -0.25, "r²SCAN, half a hole": -0.38, "LAK, whole hole": -0.22}}, "run_times": ["r²SCAN ground state, with core levels and field gradients, in VASP, 2 runs (167 to 168 atoms): 450 to 926 s each on 16 vCPUs (Intel Xeon).", "r²SCAN single point with a core hole, and its absorption at that density, in VASP, 2 runs (167 to 168 atoms): 2,024 to 2,476 s each on 16 vCPUs (AMD EPYC).", "r²SCAN single point with half a core hole, and its absorption at that density, in VASP, 2 runs (167 to 168 atoms): 2,580 to 2,584 s each on 16 vCPUs (AMD EPYC, Intel Xeon).", "LAK single point with a core hole, and its absorption at that density, in VASP, 2 runs (167 to 168 atoms): 1,551 to 2,795 s each on 16 vCPUs (AMD EPYC).", "LAK ground state, with core levels and field gradients, in VASP, 2 runs (167 to 168 atoms): 584 to 681 s each on 16 vCPUs (AMD EPYC, Intel Xeon)."]}